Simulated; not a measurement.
{"formula": "Ce3Si2S8Br", "space_group": "C2/c", "property": "band gap", "method": {"name": "HSE06, without phonons or spin–orbit coupling", "program": "dft", "known_error": "We have no test on such magnets, and in our tests on 44 magnetic insulators of 3d metals HSE06 missed the measured gap by 0.7 eV on average."}, "notes": ["The remaining notes are on the crystal's structure and ground state.", "r²SCAN leaves the 4f electron of trivalent Ce at the Fermi level, which can make an insulator a metal. A partly filled 4f shell has several states in r²SCAN, and a calculation can end in one that is up to 0.1 eV per atom above the lowest.", "r²SCAN can choose the wrong magnetic order, or give one to a crystal that really has none."], "caution": "The crystal's structure or ground state is in some doubt; see the notes after the results.", "values": {"band_gap_eV": 3.69, "gap_type": "direct", "valence_top_at": "Γ", "conduction_bottom_at": "Γ", "least_direct_gap_eV": 3.69}, "measured": ["Measured: band gap 2.82 eV (monoclinic)."], "structure": {"cell": {"a": 15.817, "b": 7.783, "c": 11.015, "beta": 97.07}, "sites": [["Ce", "4e", 0, 0.1093, 0.25], ["Ce", "8f", 0.1953, 0.3778, 0.6845], ["Si", "8f", 0.1603, 0.0334, 0.0307], ["S", "8f", 0.067, 0.1549, 0.5506], ["S", "8f", 0.1457, 0.2473, 0.1434], ["S", "8f", 0.1489, 0.0924, 0.8421], ["S", "8f", 0.2167, 0.4288, 0.4151], ["Br", "4e", 0, 0.5055, 0.25]], "relaxed_in": "r²SCAN", "starting_structure": "a measured one from the Crystallography Open Database"}, "ground_state": {"method": "r²SCAN", "program": "dft", "energy_above_hull_meV_per_atom": 0, "band_gap_eV": 0.96, "magnetic_order": "ferrimagnetic", "kind_of_order_is_decided_in_this_method": false}, "notes_on_the_results": {"notes": ["Both edges belong to the majority spin.", "The remaining notes are on the crystal's structure and ground state.", "The magnetic order is undecided, since the lowest states are too close to rank with confidence."]}, "run_times": {"this_property": ["HSE06 single point with band energies (28 atoms, 15 k-points, bands at 6 k-points, spin-polarised): 30 min on 32 vCPUs (AMD EPYC)."]}}